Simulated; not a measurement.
{"formula": "YIrC2", "space_group": "Amm2", "property": "relaxed structure and formation energy", "method": {"name": "r²SCAN", "program": "dft", "known_error": "On alloys and other crystals with few anions or none in our tests, it missed measured formation enthalpies by 0.05 eV per atom and volumes by 1.5% on average. Its competing phases and elements may have used any of our builds. Put on one zero, their energies agreed within 0.13 meV per atom in nine of ten, but about one magnetic run in fifty ended in another state."}, "notes": ["A learned potential took the relaxation's first steps, and DFT finished it. No distortion of lower symmetry was looked for, except any that an order of spins or orbitals brings, so the crystal may be unstable against one.", "The values with spin–orbit coupling rest on a further run, with no atom moved. All the others leave it out.", "The hull is built from a list of measured and predicted phases of these elements, in the same method. Most of those were relaxed by a learned potential and then loosely by DFT, which in a few left the potential's cell as it was.", "In our tests the cohesive energies of 22 transition metals missed by 0.4 eV per atom on average, and a compound carries its elements' errors in proportion.", "The states at the Fermi level are averaged over about 0.1 eV.", "The formation energy is relative to hcp Y (ferromagnetic in r²SCAN, unlike the real metal; the moments lower that metal by about 40 meV per Y atom), fcc Ir and graphite.", "Our list of phases has no other structure of this formula, so none was compared."], "values": {"formation_energy_eV_per_atom": -0.386, "energy_above_hull_meV_per_atom": 96, "cohesive_energy_eV_per_atom": 7.0, "band_gap_eV": 0.0, "states_at_fermi_level_per_eV_per_atom": 0.23, "unenhanced_sommerfeld_coefficient_mJ_per_K2_per_mol_of_atoms": 0.53, "density_g_per_cm3": 9.34, "volume_Å3_per_atom": 13.56, "magnetic_order": "none", "formation_energy_with_spin_orbit_eV_per_atom": -0.38, "band_gap_with_spin_orbit_eV": 0.0, "states_at_fermi_level_with_spin_orbit_per_eV_per_atom": 0.23, "dimensions_of_bonding": 3, "is_polar": true, "nearest_neighbours_Å": {"C–C": 1.36, "Ir–C": 2.06, "Y–C": 2.7}, "neighbours": {"Y": "8 C (4 at 2.70 and 4 at 2.83 Å) and 6 Ir at 3.04 Å", "Ir": "4 C (2 at 2.06 and 2 at 2.12 Å) and 6 Y at 3.04 Å", "C": "1 C at 1.36 Å, 2 Ir at 2.06 and 2.12 Å and 4 Y (2 at 2.70 and 2 at 2.83 Å)"}, "shortest_distances_of_other_pairs_Å": {"Y–Y": 3.6, "Ir–Ir": 3.6}, "lowest_mixture_of_other_formulas": [{"formula": "YIr2", "space_group": "Fd-3m", "share_of_atoms": 0.375, "formation_energy_eV_per_atom": -0.872, "structure_is_from": "the Materials Project"}, {"formula": "Y4C7", "space_group": "P2_1/c", "share_of_atoms": 0.344, "formation_energy_eV_per_atom": -0.451, "structure_is_from": "the Materials Project"}, {"formula": "C", "share_of_atoms": 0.281}], "energy_above_that_mixture_meV_per_atom": 96}, "structure": {"cell": {"a": 3.595, "b": 4.611, "c": 6.542}, "sites": [["Y", "2a", 0, 0, 0], ["Ir", "2b", 0.5, 0, 0.375], ["C", "4e", 0.5, 0.1479, 0.682]], "relaxed_in": "r²SCAN", "before_relaxation": {"source": "a guess, made by putting other elements into another crystal's structure, and relaxing or resizing it with learned potentials", "space_group": "Amm2", "cell": {"a": 3.576, "b": 4.652, "c": 6.439}, "sites": [["Y", "2a", 0, 0, 0], ["Ir", "2b", 0.5, 0, 0.3868], ["C", "4e", 0.5, 0.1478, 0.6961]]}}, "notes_on_the_results": {"notes": ["Through its 8 C, Y shares faces with 2 Y, edges with 4 Y and 8 Ir, and corners with 8 Y. Through its 4 C, Ir shares edges with 8 Y, and corners with 4 Ir (Ir–C–Ir 147°).", "The relaxed crystal is itself among the listed phases, one built by analogy with a form of YCoC₂.", "No lower state came from starting with parallel spins.", "Its electrons could fill whole bands, but these overlap the next by at least 0.97 eV."]}, "run_times": {"relaxation_and_ground_state": ["The learned potential PET-MAD, first guess at the structure, which DFT may not use (4 atoms): 10 s on 4 vCPUs (AMD EPYC).", "r²SCAN single point, 4 runs (4 atoms): from 5 s (160 k-points, spin-polarised) to 18 s (576 k-points, spin-polarised, light settings) on 4 vCPUs, summing to 37 s.", "r²SCAN relaxation (4 atoms, 672 k-points, 6 steps): 10 s on 4 vCPUs (AMD EPYC).", "r²SCAN relaxation (4 atoms, 4,000 k-points, 6 steps): 27 s on 16 vCPUs (Intel Xeon).", "r²SCAN single point with band energies (4 atoms, 768 k-points, bands at 581 k-points): 11 s on 4 vCPUs (AMD EPYC).", "r²SCAN single point with density of states (4 atoms, 3,136 k-points): 21 s on 4 vCPUs (AMD EPYC).", "r²SCAN+SOC single point with density of states (4 atoms, 3,136 k-points): 82 s on 16 vCPUs (AMD EPYC).", "Together these used 35 vCPU-minutes."]}}